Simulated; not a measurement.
{"formula": "Hg2GeO4", "space_group": "Fddd", "property": "surface energy and band edges", "of": {"face": "(1 1 1)", "termination": "Hg, with O at 1.34 Å beneath it as cut"}, "method": {"name": "r²SCAN on a slab, with HSE06 for the band edges that are marked so", "program": "dft", "known_error": "In our tests on ten faces, ionisation energies were on average 0.4 eV off in HSE06 and 0.8 in r²SCAN, and up to 1.1 and 1.7 too low (MgO), and seven faces' affinities 0.3 and 0.4 eV off on average, and up to 0.9 and 1.2; the surface energy is untested."}, "notes": ["The band edges are the crystal's own, and leave out the face's states in the gap.", "Layers, chains or molecules can stay where the learned potential left them, with forces under the limit, so the outer atoms' moves are unsure.", "The cut isn't flat, but goes round some atoms.", "The slab is bare and stoichiometric. A learned potential (PET-OMat) chose its cut and starting positions, from which r²SCAN relaxed it, with its middle held. A reconstruction may have been missed.", "The values leave out spin–orbit coupling.", "The remaining notes are on the crystal's structure and ground state.", "The gap in r²SCAN is typically 20 to 30% too narrow, by our tests."], "caution": "Some of these results are doubtful; see the notes after them.", "structure": {"origin_choice": 2, "cell": {"a": 6.686, "b": 10.81, "c": 11.49}, "sites": [["Hg", "16f", 0.125, 0.4481, 0.125], ["Ge", "8a", 0.125, 0.125, 0.125], ["O", "32h", 0.0191, 0.272, 0.4589]], "relaxed_in": "r²SCAN", "starting_structure": "a measured one from the Crystallography Open Database", "slab": {"atoms": 56, "thickness_A": 20.4, "surface_cell": {"a": 6.36, "b": 6.65, "gamma": 105.3}}}, "values": {"surface_energy_J_per_m2": 0.71, "ionisation_energy_eV": 7.04, "electron_affinity_eV": 5.46, "ionisation_energy_hse06_eV": 7.67, "electron_affinity_hse06_eV": 5.19, "gap_at_face_eV": 1.43, "filled_surface_states_above_valence_top_eV": 0.15, "tensile_surface_stress_averaged_over_directions_N_per_m": -0.4, "outer_atoms_move_out_from_slab_middle_A": {"Hg": -1.09}}, "ground_state": {"method": "r²SCAN", "program": "dft", "energy_above_hull_meV_per_atom": 2, "magnetic_order": "none"}, "notes_on_the_results": {"notes": ["Relaxing moves Hg atoms by up to 1.2 Å, so the values are of a face that has rearranged, and may no longer end as it was cut.", "The cut breaks 4.9 Hg–O (2.06 Å) bonds per nm², besides 19.6 Hg–O (2.69 to 2.74 Å) contacts, for the two new faces together.", "Another cut of this face gives 0.63 J/m²."]}, "run_times": {"this_property": ["The learned potential PET-OMat, first guess at the structure, which DFT may not use (14 atoms): 10 s on 4 vCPUs (AMD EPYC).", "The learned potential PET-OMat, screening and relaxations of candidate slabs, 3 runs (at most 128 atoms): from 93 s (1 face) to 7.3 min (13 faces) on 16 vCPUs (Intel Xeon), summing to 11 min.", "r²SCAN relaxation in a fixed cell, 8 runs (9 k-points, cell with vacuum): from 13 s (28 atoms, 5 steps) to 44 s (84 atoms, 7 steps) on 16 vCPUs (AMD EPYC), summing to 3.4 min.", "r²SCAN single point, 8 runs: from 7 s (14 atoms, 80 k-points) to 34 s (56 atoms, 4 k-points, cell with vacuum) on 4 vCPUs (AMD EPYC), summing to 2.4 min.", "r²SCAN single point, 7 runs (cell with vacuum): from 15 s (56 atoms, 9 k-points) to 38 s (56 atoms, 16 k-points) on 16 vCPUs (AMD EPYC), summing to 2.8 min.", "r²SCAN single point with band energies, 4 runs (bands at 20 k-points, cell with vacuum): from 26 s (42 atoms, 16 k-points) to 62 s (84 atoms, 9 k-points) on 16 vCPUs (AMD EPYC), summing to 3.1 min.", "r²SCAN single point with band energies, 2 runs (14 atoms, bands at 1 k-point): 7 s (45 k-points) and 7 s (32 k-points) on 4 vCPUs (AMD EPYC).", "HSE06 single point with band energies (14 atoms, 45 k-points, bands at 3 k-points): 19 s on 16 vCPUs (AMD EPYC).", "HSE06 single point, 4 runs (4 k-points, cell with vacuum): from 13 s (28 atoms) to 79 s (56 atoms) on 16 vCPUs (AMD EPYC), summing to 2.5 min.", "Together these used 6.3 vCPU-hours.", "These runs were for 4 cuts of its faces together."]}}